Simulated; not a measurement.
{"formula": "Ca6Ge2ON", "space_group": "Fm-3m", "property": "relaxed structure and formation energy", "method": {"name": "r²SCAN", "program": "dft", "known_error": "On compounds other than oxides and halides in our tests, it missed measured formation enthalpies by 0.06 eV per atom and volumes by 1.6% on average. Its competing phases and elements may have used any of our builds. Put on one zero, their energies agreed within 0.13 meV per atom in nine of ten, but about one magnetic run in fifty ended in another state."}, "notes": ["A learned potential took the relaxation's first steps, and DFT finished it. No distortion of lower symmetry was looked for, except any that an order of spins or orbitals brings, so the crystal may be unstable against one.", "The hull is built from a list of measured and predicted phases of these elements, in the same method. Most of those were relaxed by a learned potential and then loosely by DFT, which in a few left the potential's cell as it was.", "The states at the Fermi level are averaged over about 0.1 eV.", "The formation energy is relative to fcc Ca, diamond Ge, O₂ molecules and N₂ molecules.", "Our list of phases has no other structure of this formula, so none was compared."], "structure": {"cell": {"a": 9.49}, "sites": [["Ca", "24e", 0.2519, 0, 0], ["Ge", "8c", 0.25, 0.25, 0.25], ["O", "4a", 0, 0, 0], ["N", "4b", 0.5, 0.5, 0.5]], "relaxed_in": "r²SCAN", "before_relaxation": {"source": "a calculated one from the Alexandria database", "space_group": "Fm-3m", "cell": {"a": 9.562}, "sites": [["Ca", "24e", 0.252, 0, 0], ["Ge", "8c", 0.25, 0.25, 0.25], ["O", "4a", 0, 0, 0], ["N", "4b", 0.5, 0.5, 0.5]]}}, "values": {"formation_energy_eV_per_atom": -1.325, "energy_above_hull_meV_per_atom": 0, "cohesive_energy_eV_per_atom": 4.11, "band_gap_eV": 0.0, "states_at_fermi_level_per_eV_per_atom": 0.48, "unenhanced_sommerfeld_coefficient_mJ_per_K2_per_mol_of_atoms": 1.14, "density_g_per_cm3": 3.23, "volume_Å3_per_atom": 21.36, "magnetic_order": "none", "dimensions_of_bonding": 3, "is_polar": false, "nearest_neighbours_Å": {"Ca–N": 2.35, "Ca–O": 2.39, "Ca–Ge": 3.36}, "neighbours": {"Ca": "1 N at 2.35 Å, 1 O at 2.39 Å (N–Ca–O 180°), 8 Ca (4 at 3.33 and 4 at 3.38 Å) and 4 Ge at 3.36 Å", "Ge": "12 Ca at 3.36 Å [cuboctahedron]", "O": "6 Ca at 2.39 Å [OCa₆ octahedron]", "N": "6 Ca at 2.35 Å [NCa₆ octahedron]"}, "lowest_mixture_of_other_formulas": [{"formula": "Ca3GeN", "space_group": "Pm-3m", "share_of_atoms": 0.5, "formation_energy_eV_per_atom": -0.866, "structure_is_from": "the Materials Project"}, {"formula": "Ca3GeO", "space_group": "Imma", "share_of_atoms": 0.5, "formation_energy_eV_per_atom": -1.743, "structure_is_from": "the Materials Project"}], "energy_above_that_mixture_meV_per_atom": -20}, "notes_on_the_results": {"notes": ["The relaxed crystal is itself among the listed phases, one from Alexandria.", "No lower state came from starting with parallel or opposed spins."]}, "run_times": {"relaxation_and_ground_state": ["The learned potential PET-MAD, first guess at the structure, which DFT may not use (10 atoms): 11 s on 4 vCPUs (AMD EPYC).", "r²SCAN single point, 6 runs (10 atoms): from 9 s (6×6×6 k-mesh, light settings) to 19 s (6×6×6 k-mesh, spin-polarised, light settings) on 4 vCPUs (AMD EPYC), summing to 85 s.", "r²SCAN single point, 2 runs (20 atoms, 108 k-points, spin-polarised, light settings): 12 to 13 s each on 16 vCPUs (AMD EPYC).", "r²SCAN relaxation (10 atoms, 6×6×6 k-mesh, 4 steps): 16 s on 4 vCPUs (AMD EPYC).", "r²SCAN single point with band energies (10 atoms, 6×6×6 k-mesh, bands at 45 k-points): 12 s on 4 vCPUs (AMD EPYC).", "Together these used 15 vCPU-minutes."]}}